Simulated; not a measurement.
{"step": "SiCl3N(C(CH3)(NCH(CH3)2))(CH(CH3)2)* → SiCl2N(C(CH3)(NCH(CH3)2))(CH(CH3)2)* + Cl*", "face": "NiSi₂(111)", "about": "Part of a network of reactions for the thermal atomic layer deposition of NiSi2 on itself. The slab was cut from the crystal at rev-vdW-DF2's lattice (a = 5.437 Å), and is 10.9 Å thick, with its lowest 50% of atoms held and Si outermost. In rev-vdW-DF2 it had the lowest surface energy of 18 endings of 9 low-index faces that aren't polar, each in its smallest cell, at chemical potentials midway between those of the film's equilibria with its two neighbouring solids. In rev-vdW-DF2's tests of this slab with Cl, CO and an adatom, a finer k-mesh than the energies' moved an energy of adsorption by up to 0.02 eV (2.5%), a wider cell (where the site was the same) by 0.009 eV (1.1%), and more held layers by 0.01 eV (1.2%), where the percentages are of those energies' mean size.", "method": "Plane-wave PAW DFT in our DFT code. rev-vdW-DF2 made the structures and vibrations, from starts that learned potentials proposed, and r²SCAN+rVV10, optB88-vdW and RPBE are single points on those structures. optB88-vdW is close kin to rev-vdW-DF2, so their agreement shows little, and RPBE has no dispersion, so it binds large fragments too weakly. A star marks what is adsorbed. Each fragment is alone in its cell on a clean face, where a film that grows is crowded and rough. Energies are electronic, with no zero-point energy unless they say so. The slab is Ni48Si96, with its lowest 72 atoms held, in a cell of 1.54 nm² by 30 Å, with a dipole correction. Its k-mesh is 2×2 shifted for structures and 2×2 shifted for energies, which are extrapolated from a Gaussian smearing of 0.2 eV. Each energy had a search for lower electronic states. rev-vdW-DF2's also tested for a magnet, and the other methods have spin only where it found one. Wavenumbers are with the slab held still, so by the reduced mass the stretch of a bond to one of its atoms is too low, by up to about half where that atom is much the lighter. Reactants and products are each at their lowest found, and apart, from runs that aren't among those timed here. For a metal complex that any cycle doses, a whole silane, H2, O2, O3 and N2O, that is only among the forms in which it lands from the gas. Free molecules and solids were relaxed in rev-vdW-DF2 too, in cells and meshes of their own, and each method has one cutoff for them and the slab. Atoms count as bonded within 1.22 times the sum of their covalent radii plus 0.1 Å, and hollows of different stacking aren't told apart.", "search": "The learned potential PET-MAD began 18 scans and 40 guesses with the bonds half made, and refined the lowest, which it also tried at 24 other places. Another learned potential climbed from 32 copies of the lowest tops. DFT tried 2 of the lowest paths, and a lower one may exist. Moves between sites and conformers are taken to be faster than the step. One calculator jumped between all these structures, which is the likely cause of any warning on its trajectory's energy.", "known_errors": ["Against 15 barriers of small molecules on Ru, Rh, Ir and NiAl, derived from measurements (three are those of functionals that match molecular beams, one of them RPBE), the mean absolute error was 0.41 eV (46% of the mean size) in rev-vdW-DF2, 0.50 (55%) in r²SCAN+rVV10, 0.35 (39%) in optB88-vdW and 0.16 (18%) in RPBE. On average rev-vdW-DF2 put the 7 from the gas 0.56 eV (77%) too low, the 5 splittings on the surface 0.29 eV (31%) too low and the 3 recombinations 0.28 eV (22%) too high. In rev-vdW-DF2, 29 differences between them of over 0.2 eV (0.87 on average) were 58% off, and 86% had the right sign. So rev-vdW-DF2 missed our pass mark (0.2 eV and 25%, with differences under 50% off and 85% right in sign). RPBE met it. Trends between faces are barely tested. No measured case had a halogen, a precursor or a large ligand, or was on Mo or a silicide.", "A random 162 steps were searched again on PET-MAD alone, about three times as hard and from another seed. In rev-vdW-DF2 its top was over 0.1 eV lower (about 14% of a typical barrier) in 24, and that much higher in 11. Only 10 of the lower ones were converged saddles that lead to the products, and those were at most 0.5 eV lower.", "As a test of the program alone, VASP made r²SCAN+rVV10 single points on the same structures for 1099 steps of smaller fragments without spin. Its barriers differed from our DFT code's by a mean 0.004 eV (0.6% of their mean size), and by at most 0.03."], "outcome": "The top is a saddle that was converged on DFT's forces, with a negative curvature along its mode. DFT relaxations from its two sides gave the structures before and after it. Those could stop at 0.05 eV/Å, so either may be a shelf and no true minimum. The saddle's mode hardly changes the reacting Si–Cl distance, so it's mainly another motion, such as a turn, a slide or an approach to the slab.", "in_rev-vdW-DF2": {"apart": {"SiCl3N(C(CH3)(NCH(CH3)2))(CH(CH3)2)*": "no bond to the slab", "SiCl2N(C(CH3)(NCH(CH3)2))(CH(CH3)2)*": "N to 1 Si; Si to 1 Si", "Cl*": "Cl to 1 Si"}, "along_the_path": {"before": {"eV_against_the_top_on_the_structures_mesh": -0.49, "parting_Si28–Cl30_Å": 2.05, "bonded": "no bond to the slab"}, "top": {"eV_against_the_top_on_the_structures_mesh": 0.0, "parting_Si28–Cl30_Å": 2.1, "bonded": "N to 1 Si"}, "after": {"eV_against_the_top_on_the_structures_mesh": -1.73, "parting_Si28–Cl30_Å": 4.34, "bonded": "N to 1 Si; Si to 1 Si; Cl to 1 Si"}}, "at_the_top": {"bonds_to_the_slab_Å": {"N6–Si(s)": [1.96]}, "own_bonds_Å": {"C1–C5": 1.5, "C5–N6": 1.35, "N6–C7": 1.5, "C7–C9": 1.53, "C7–C13": 1.52, "C5–N17": 1.37, "N17–C18": 1.53, "C18–C20": 1.52, "C18–C24": 1.53, "N17–Si28": 1.81, "Si28–Cl29": 2.07, "Si28–Cl30": 2.1, "Si28–Cl31": 2.12}, "bader_charge_e": -0.38, "bader_charges_e": {"C1": -0.01, "C5": 0.97, "N6": -1.3, "C7": 0.3, "C9": 0.02, "C13": 0.02, "N17": -1.39, "C18": 0.29, "C20": 0.02, "C24": 0.02, "Si28": 2.67, "Cl29": -0.74, "Cl30": -0.73, "Cl31": -0.73}, "work_function_eV": {"clean": 4.74, "with_it": 4.18}, "largest_move_of_a_slab_atom_Å": 0.22, "wavenumbers_cm-1": "97i 27 48 55 56 70 88 88 114 116 124 137 139 160 165 171 182 185 207 224 236 253 283 293 307 333 345 372 395 414 421 441 477 502 519 545 592 685 748 801 869 883 890 894 921 923 968 981 1005 1081 1096 1110 1123 1144 1156 1265 1282 1289 1299 1336 1339 1345 1357 1367 1378 1397 1410 1412 1421 1425 1433 1436 1443 1450 1458 1466 2888 2929 2935 2945 2949 2969 2975 2979 2989 3006 3012 3024 3030 3037 3049 3064 3091"}}, "notes": ["SiCl3N(C(CH3)(NCH(CH3)2))(CH(CH3)2)* is taken as it lands from the gas, with no full bond from its Si to the slab. A form with one may be much lower, and may be the one in which it lands on another face.", "Whatever has over nine atoms other than H is in a wider cell than the rest. Each energy is taken against its own cell's clean slab.", "In RPBE the reactant lies above the free molecule at this structure, so that method's rates here mean little."], "run_times": ["a search for a fragment's poses with the learned potential PET-MAD (175 atoms): 1,316 s on 16 vCPUs (AMD EPYC).", "a search for a step's saddles with the learned potential PET-MAD (175 atoms): 3,543 s on 16 vCPUs (AMD EPYC).", "rev-vdW-DF2 search for a saddle and its ends in our DFT code, with the learned potential PET-MAD choosing the steps, 2 runs (175 atoms): 918 to 2,085 s each on 16 vCPUs (AMD EPYC, Intel Xeon).", "rev-vdW-DF2 relaxation of a slab in our DFT code (144 atoms): 56 s on 16 vCPUs (AMD EPYC).", "rev-vdW-DF2 single point on a slab in our DFT code, with a search for lower electronic states, 3 runs (144 to 175 atoms): 43 to 509 s each on 16 vCPUs (AMD EPYC).", "r²SCAN+rVV10 single point on a slab in our DFT code, with a search for lower electronic states, 2 runs (144 to 175 atoms): 229 to 355 s each on 16 vCPUs (AMD EPYC, Intel Xeon).", "optB88-vdW single point on a slab in our DFT code, with a search for lower electronic states, 2 runs (144 to 175 atoms): 49 to 71 s each on 16 vCPUs (AMD EPYC).", "RPBE single point on a slab in our DFT code, with a search for lower electronic states, 2 runs (144 to 175 atoms): 35 to 54 s each on 16 vCPUs (AMD EPYC).", "searches for saddles and their ends with a learned potential, and not DFT (175 atoms): 38 s on one shared H100.", "rev-vdW-DF2 force constants of an adsorbate by finite differences in our DFT code, 6 runs (175 atoms): 1,020 to 2,356 s each on 16 vCPUs (AMD EPYC, Intel Xeon)."]}